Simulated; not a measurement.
{"material": "amorphous SiO₂/largely crystalline HfO₂ with an oxide layer of Cs", "family": "dipole layers between amorphous silica and largely crystalline hafnia", "design": {"dopant": "Cs", "codopant": null, "share": 50}, "added_cations_1e14_per_cm2": {"Cs": 7.26}, "method": "Learned potentials made this structure. NEP89 quenched the two films, and PET-MAD relaxed them, and then, with every mass set to 25 u, melted the middle of the stack at 5000 K, held it at 3200 K for 4.5 ps, cooled it to 1400 K in 9 ps and then to 100 K, and relaxed it. r²SCAN at 500 eV (PAW, Γ point, dipole correction) then relaxed it for up to 12 steps, towards 0.12 eV/Å. Atoms tagged 0 stayed where the potentials put them, and those tagged 2 moved as one body. The undoped stacks' and crystalline oxides' values were calculated beforehand in the DFT code, with the same PAW files. A threshold shift is the vacuum step of a blank, which is the same stack with a layer of HfO₂, less this stack's.", "check_against_measurements": "This method missed its check: for six elements, differences between mean shifts were 0.32 V off, where 0.25 was allowed and predicting no change gives 0.44. That supports a large change's direction, and not its size. The other quantities are unchecked. No measured shift was compared for Cs.", "limits": "There is no silicon channel, gate metal or fixed charge, and the layer was put at the interface by hand. The potentials have no explicit long-range electrostatics. PET-MAD's energies favour large dipoles more than r²SCAN's do, so it probably exaggerates differences between layers. The slab's free faces can set its gap. The melt's height is fixed by an assumed volume for each oxide, which the added thickness mostly repeats.", "note": "This is one small glass. Its step scatters from glass to glass by 0.6 to 1.2 V, depending on the layer, so only the mean of many is a prediction. A state's shares are as the DFT code divides it among the atoms, and another division would give other shares.", "zero_of_the_shifts": "The blank only adds HfO₂ to HfO₂, which should shift nothing, yet its vacuum step lies 0.26 ± 0.05 V from that of the stack with no layer, for an unknown cause. So the zero of these shifts is unsure by about that much, and those from the blank were mostly more negative than the measured ones.", "threshold_shift_of_all_cells_V": {"mean": -2.41, "standard_error": 0.131, "cells": 118, "mean_from_the_stack_with_no_layer": -2.133}, "r2SCAN": {"vacuum_step_hafnia_less_silica_eV": 1.293, "slab_gap_eV": 2.314, "highest_filled_state_shares": {"O": 0.92, "Si": 0.0, "Hf": 0.08, "Cs": 0.0}, "lowest_empty_state_shares": {"O": 0.69, "Si": 0.2, "Hf": 0.0, "Cs": 0.11}, "threshold_shift_V": -2.675, "largest_force_left_eV_per_angstrom": 0.085, "dopants": {"Cs": {"effective_coordination_number": 4.46, "oxygen_bond_angstrom": 3.001, "share_of_its_oxygens_on_Si": 0.41, "share_of_its_oxygens_on_Hf": 0.59}}, "Si_O_Si_bridges": 48, "oxygens_on_one_Si": 1, "O_O_bonds": 0}, "structure_from_the_learned_potentials": {"cell_angstrom": [10.5, 10.5, 30.0], "elements": "O O O O O O O O Si O Si O O O Si O Si O O Si O Si O O Si Si Si O O O Si O O O Si O Si O O O Si O O O O O O O O Si Si Si Si O Si O O O O Si O O Si O Si O Si O O O Si Si Hf O O Hf Hf O O O O Hf O O O O O Hf O Hf O O O O Hf O O Hf O Hf O Hf O O O O O O Hf O O O O Hf Hf Hf O Hf O O Hf O O O Hf O Hf O O O Hf Hf O O Hf O Hf O O O Hf O Hf O Cs Cs Cs Cs Cs Cs O O Cs O Cs O", "tags": "001010101101101100101000000111100101010101101000101000101111001110101011212122221212212111121121211212122211222212112122112122122122112111121211111111111111", "positions_angstrom": [[5.346, 7.885, 5.32], [6.791, 5.822, 5.721], [8.37, 10.069, 10.241], [0.037, 2.566, 6.536], [6.428, 6.361, 11.851], [3.437, 4.273, 7.955], [8.797, 5.291, 12.023], [1.665, 0.792, 5.568], [3.647, 8.978, 10.994], [7.125, 1.852, 10.089], [1.586, 2.216, 6.33], [7.31, 4.945, 9.803], [0.441, 9.383, 10.15], [2.336, 8.826, 7.067], [8.131, 0.83, 9.239], [1.695, 3.339, 9.745], [7.77, 0.373, 6.169], [4.191, 5.452, 5.697], [6.835, 3.638, 12.064], [1.474, 7.513, 7.543], [5.234, 1.665, 12.015], [8.383, 5.905, 5.99], [7.542, 0.557, 7.764], [5.347, 9.317, 7.517], [9.937, 8.491, 5.78], [5.214, 8.133, 8.631], [2.143, 9.734, 5.706], [0.6, 4.121, 11.889], [4.862, 8.463, 11.938], [3.89, 8.49, 9.488], [9.983, 0.134, 10.681], [5.153, 6.782, 7.716], [8.458, 3.424, 7.856], [2.739, 2.488, 11.962], [2.932, 2.97, 8.77], [3.426, 0.07, 11.113], [5.375, 6.476, 6.119], [7.352, 8.826, 12.378], [8.534, 5.994, 7.616], [2.315, 8.229, 11.521], [9.028, 3.075, 6.358], [7.641, 1.11, 12.656], [9.871, 4.917, 9.636], [8.937, 9.77, 5.87], [0.273, 6.783, 11.339], [9.098, 7.178, 5.244], [3.725, 9.862, 5.264], [1.899, 6.135, 6.763], [9.704, 1.25, 9.37], [8.52, 4.809, 8.726], [6.358, 7.969, 11.45], [2.922, 4.879, 6.524], [5.168, 9.394, 5.888], [10.449, 7.977, 7.235], [8.29, 10.08, 13.007], [0.84, 8.941, 5.001], [6.368, 8.055, 9.812], [0.505, 1.409, 11.385], [9.743, 10.082, 12.282], [1.292, 2.781, 11.202], [6.382, 10.398, 5.455], [2.355, 1.893, 7.717], [1.058, 7.947, 10.489], [4.075, 2.274, 9.699], [6.777, 2.037, 11.654], [8.192, 1.866, 5.661], [3.878, 1.626, 11.169], [2.261, 3.598, 5.732], [1.552, 7.225, 9.135], [8.988, 4.465, 5.506], [10.184, 5.284, 11.17], [7.301, 5.056, 11.417], [3.852, 2.336, 24.574], [6.5, 7.61, 21.301], [2.563, 4.089, 24.944], [2.743, 7.251, 17.182], [1.186, 4.088, 23.474], [0.064, 9.338, 23.177], [7.844, 5.831, 22.983], [7.838, 9.333, 22.982], [0.824, 5.726, 19.471], [3.849, 9.336, 24.574], [6.152, 5.697, 19.35], [5.317, 5.837, 23.176], [5.003, 7.586, 24.995], [6.528, 3.992, 21.37], [2.59, 9.336, 22.991], [2.189, 3.721, 17.167], [1.357, 7.511, 21.352], [0.037, 3.76, 19.415], [9.564, 2.02, 19.797], [7.808, 7.585, 24.935], [7.05, 0.533, 21.121], [1.502, 0.783, 21.36], [1.186, 7.589, 23.475], [8.865, 4.378, 20.432], [2.558, 0.586, 24.945], [5.195, 7.722, 19.289], [3.412, 6.749, 19.47], [3.854, 5.836, 24.572], [1.23, 3.968, 21.34], [6.438, 4.088, 23.469], [4.732, 7.626, 17.387], [10.249, 7.589, 24.999], [5.005, 4.087, 24.996], [2.56, 7.589, 24.947], [2.279, 5.542, 16.336], [3.764, 4.272, 20.851], [9.097, 9.336, 24.566], [2.594, 5.84, 22.99], [0.067, 2.338, 23.178], [5.313, 9.338, 23.179], [4.143, 3.87, 17.842], [9.099, 2.337, 24.567], [0.219, 7.772, 19.77], [2.565, 2.303, 20.921], [5.0, 0.587, 24.998], [5.63, 0.438, 19.282], [7.807, 0.589, 24.931], [10.247, 0.587, 24.995], [7.506, 5.783, 20.846], [6.738, 2.456, 19.195], [7.81, 4.09, 24.944], [4.351, 9.457, 19.674], [6.43, 0.588, 23.466], [7.841, 2.345, 22.983], [7.989, 9.131, 20.793], [0.07, 5.839, 23.182], [10.252, 4.086, 24.997], [5.502, 0.604, 17.405], [1.184, 0.588, 23.473], [9.099, 5.835, 24.569], [4.33, 1.838, 20.051], [0.088, 3.832, 17.426], [6.433, 7.588, 23.465], [8.867, 7.168, 20.296], [2.356, 5.739, 20.843], [1.032, 8.061, 17.973], [9.735, 9.521, 19.986], [2.592, 2.334, 22.992], [5.163, 3.811, 19.516], [5.314, 2.338, 23.178], [7.953, 2.456, 20.795], [6.902, 9.165, 19.126], [3.164, 5.986, 13.582], [5.522, 2.743, 15.698], [10.086, 7.437, 15.38], [5.523, 9.235, 15.296], [9.978, 2.994, 14.665], [1.804, 0.042, 14.008], [8.432, 9.921, 14.568], [2.265, 2.472, 15.737], [8.836, 0.433, 17.491], [1.847, 2.836, 19.058], [2.267, 0.171, 18.057], [2.584, 8.239, 15.538]]}, "structure_after_r2SCAN": {"cell_angstrom": [10.5, 10.5, 30.0], "elements": "O O O O O O O O Si O Si O O O Si O Si O O Si O Si O O Si Si Si O O O Si O O O Si O Si O O O Si O O O O O O O O Si Si Si Si O Si O O O O Si O O Si O Si O Si O O O Si Si Hf O O Hf Hf O O O O Hf O O O O O Hf O Hf O O O O Hf O O Hf O Hf O Hf O O O O O O Hf O O O O Hf Hf Hf O Hf O O Hf O O O Hf O Hf O O O Hf Hf O O Hf O Hf O O O Hf O Hf O Cs Cs Cs Cs Cs Cs O O Cs O Cs O", "tags": "001010101101101100101000000111100101010101101000101000101111001110101011212122221212212111121121211212122211222212112122112122122122112111121211111111111111", "positions_angstrom": [[5.346, 7.885, 5.32], [6.791, 5.822, 5.721], [8.371, 10.046, 10.191], [0.037, 2.566, 6.536], [6.363, 6.308, 11.818], [3.437, 4.273, 7.955], [8.755, 5.278, 11.993], [1.665, 0.792, 5.568], [3.624, 8.966, 10.98], [7.097, 1.836, 10.057], [1.586, 2.216, 6.33], [7.292, 4.926, 9.774], [0.448, 9.392, 10.118], [2.336, 8.826, 7.067], [8.125, 0.828, 9.238], [1.694, 3.337, 9.74], [7.77, 0.373, 6.169], [4.191, 5.452, 5.697], [6.813, 3.596, 12.025], [1.474, 7.513, 7.543], [5.201, 1.625, 11.985], [8.383, 5.905, 5.99], [7.542, 0.557, 7.764], [5.347, 9.317, 7.517], [9.937, 8.491, 5.78], [5.214, 8.133, 8.631], [2.143, 9.734, 5.706], [0.579, 4.132, 11.866], [4.852, 8.465, 11.905], [3.883, 8.49, 9.464], [9.972, 0.124, 10.67], [5.153, 6.782, 7.716], [8.458, 3.424, 7.856], [2.719, 2.48, 11.947], [2.932, 2.97, 8.77], [3.377, 0.054, 11.07], [5.375, 6.476, 6.119], [7.37, 8.744, 12.296], [8.534, 5.994, 7.616], [2.303, 8.197, 11.49], [9.028, 3.075, 6.358], [7.599, 1.036, 12.586], [9.866, 4.914, 9.624], [8.937, 9.77, 5.87], [0.216, 6.796, 11.304], [9.098, 7.178, 5.244], [3.725, 9.862, 5.264], [1.899, 6.135, 6.763], [9.691, 1.253, 9.349], [8.52, 4.809, 8.726], [6.326, 7.919, 11.428], [2.922, 4.879, 6.524], [5.168, 9.394, 5.888], [10.449, 7.977, 7.235], [8.246, 10.01, 12.963], [0.84, 8.941, 5.001], [6.364, 8.021, 9.788], [0.458, 1.424, 11.364], [9.703, 10.062, 12.246], [1.272, 2.782, 11.205], [6.382, 10.398, 5.455], [2.355, 1.893, 7.717], [1.034, 7.949, 10.483], [4.065, 2.263, 9.687], [6.739, 1.993, 11.626], [8.192, 1.866, 5.661], [3.84, 1.601, 11.155], [2.261, 3.598, 5.732], [1.538, 7.219, 9.124], [8.988, 4.465, 5.506], [10.153, 5.289, 11.167], [7.262, 5.022, 11.394], [3.137, 2.211, 24.352], [5.803, 7.496, 21.07], [1.848, 3.964, 24.722], [2.166, 7.147, 17.072], [0.472, 3.963, 23.252], [-0.65, 9.213, 22.955], [7.129, 5.706, 22.761], [7.124, 9.208, 22.761], [0.14, 5.623, 19.245], [3.134, 9.211, 24.352], [5.486, 5.58, 19.165], [4.603, 5.712, 22.954], [4.288, 7.461, 24.773], [5.83, 3.866, 21.142], [1.876, 9.211, 22.769], [1.536, 3.66, 16.997], [0.647, 7.394, 21.134], [-0.653, 3.652, 19.205], [8.871, 1.918, 19.58], [7.094, 7.46, 24.713], [6.352, 0.415, 20.864], [0.816, 0.664, 21.096], [0.471, 7.464, 23.254], [8.173, 4.262, 20.21], [1.843, 0.461, 24.724], [4.548, 7.601, 19.152], [2.73, 6.682, 19.297], [3.14, 5.711, 24.35], [0.526, 3.851, 21.106], [5.723, 3.962, 23.247], [4.19, 7.375, 17.232], [9.534, 7.464, 24.777], [4.29, 3.962, 24.774], [1.846, 7.464, 24.725], [1.584, 5.497, 16.17], [3.072, 4.171, 20.62], [8.382, 9.211, 24.345], [1.879, 5.715, 22.768], [-0.648, 2.213, 22.956], [4.598, 9.213, 22.957], [3.492, 3.825, 17.612], [8.384, 2.212, 24.345], [-0.468, 7.66, 19.562], [1.881, 2.184, 20.714], [4.286, 0.462, 24.776], [4.948, 0.328, 19.04], [7.092, 0.464, 24.71], [9.532, 0.462, 24.774], [6.834, 5.662, 20.651], [6.052, 2.346, 18.957], [7.095, 3.964, 24.722], [3.663, 9.354, 19.404], [5.715, 0.463, 23.244], [7.126, 2.22, 22.762], [7.303, 9.02, 20.576], [-0.645, 5.714, 22.961], [9.537, 3.96, 24.776], [4.822, 0.478, 17.147], [0.469, 0.463, 23.252], [8.384, 5.71, 24.348], [3.643, 1.728, 19.803], [-0.588, 3.753, 17.202], [5.718, 7.463, 23.244], [8.165, 7.06, 20.042], [1.655, 5.62, 20.639], [0.401, 7.957, 17.787], [9.044, 9.41, 19.77], [1.878, 2.209, 22.77], [4.482, 3.705, 19.312], [4.6, 2.213, 22.956], [7.25, 2.342, 20.576], [6.226, 9.051, 18.893], [2.883, 5.95, 13.67], [4.825, 2.588, 15.498], [9.42, 7.022, 15.499], [5.268, 8.974, 15.328], [9.501, 2.863, 14.495], [1.583, -0.036, 14.065], [8.316, 9.832, 14.516], [1.661, 2.459, 15.539], [8.209, 0.372, 17.325], [1.17, 2.743, 18.838], [1.501, 0.054, 17.988], [2.159, 8.138, 15.429]]}, "run_times": ["melt and quench of 2 cells with the learned potential PET-MAD, 64 runs (156 atoms): 2,062 to 5,764 s each on 4 vCPUs (AMD EPYC, Intel Xeon).", "r²SCAN relaxation, 125 runs (156 atoms): 145 to 1,074 s each on 16 vCPUs (AMD EPYC, Intel Xeon).", "HSE06 single point, 4 runs (156 atoms): 440 to 993 s each on 16 vCPUs (AMD EPYC, Intel Xeon)."]}